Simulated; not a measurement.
{"formula": "WIr2Al8", "space_group": "Immm", "property": "magnetic ground state among collinear orders", "method": {"name": "r²SCAN", "program": "dft", "known_error": "On metals with no moment on V to Ni or in an f shell in our tests, it told rightly whether a magnet has a net moment or is an antiferromagnet in 4 of 7, gave moments to 7 of 18 that have no magnetic order, and made weak magnets' moments several times too large. Its competing phases and elements may have used any of our builds. Put on one zero, their energies agreed within 0.13 meV per atom in nine of ten, but about one magnetic run in fifty ended in another state."}, "notes": ["The moments are spins alone, and a site's is that within a sphere whose radius is about 0.4 of its atom's shortest bond.", "The values with spin–orbit coupling rest on a further run, with no atom moved and the spins started along c. All the others leave it out.", "The magnetic orders were compared without spin–orbit coupling, which is strong on W, and can change which is lowest.", "r²SCAN can give a metal moments that are too large, or that the real one lacks, and can choose the wrong order."], "caution": "Some of these results are doubtful; see the notes after them.", "structure": {"cell": {"a": 4.047, "b": 7.413, "c": 11.056}, "sites": [["W", "2a", 0, 0, 0], ["Ir", "4i", 0, 0, 0.2999], ["Al", "4h", 0, 0.1896, 0.5], ["Al", "4j", 0.5, 0, 0.1507], ["Al", "8l", 0, 0.2802, 0.1595]], "relaxed_in": "r²SCAN", "starting_structure": "a calculated one from the Alexandria database"}, "values": {"magnetic_order": "antiferromagnetic", "kind_of_order_is_decided_in_this_method": false, "net_moment_μB_per_formula_unit": 0.0, "site_moments_μB": {"W": [0.33, -0.33]}, "with_spin_orbit": {"sizes_of_spin_moments_μB": {"W": 0.34}}, "without_it_on_the_same_k_points": {"sizes_of_spin_moments_μB": {"W": 0.34}}, "list_of_orders": [{"order": "the ground state's order (spins opposed in half of the W–W pairs at 6.96 Å)", "energy_meV_per_magnetic_atom": -2.9}, {"order": "parallel spins", "energy_meV_per_magnetic_atom": 0}, {"order": "spins opposed in all of the W–W pairs at 6.96 Å", "energy_meV_per_magnetic_atom": 2.2}, {"order": "no moments", "energy_meV_per_magnetic_atom": 53}]}, "ground_state": {"method": "r²SCAN", "program": "dft", "energy_above_hull_meV_per_atom": 17}, "notes_on_the_results": {"notes": ["By their coarse meshes of k-points, the list's energies can be several meV off.", "The magnetic order is undecided, since the lowest states are too close to rank with confidence. One of them has a net moment of 0.5 μB per formula unit, and the values are for another. Spins are parallel out to 4.05 Å, and opposed in half of the W–W pairs at 6.96 Å and in all at 7.41 Å. The spins form alternating (011) layers, 6.2 Å apart.", "This is the lowest state found from six collinear starts. The list's distances and energies, per W, are from rougher runs with fewer k-points, on the structure relaxed from parallel spins. With the full k-points, and relaxed only where that promised a gain, this state lies 2.3 meV per W below parallel spins. Relaxing this order promised next to no gain, so its structure is the one to which the parallel start relaxed."]}}